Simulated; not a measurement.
{"formula": "TlEuCl3", "space_group": "Cmcm", "property": "refractive index and optical absorption", "method": {"name": "r²SCAN+rVV10 by independent particles, moved to HSE06's gap, without excitons, local fields, phonons or spin–orbit coupling", "program": "dft", "known_error": "In our test on PbTe, whose gap spin–orbit coupling nearly closes, this method falsely made it a solar cell of 28% efficiency."}, "notes": ["Spin–orbit coupling, which is left out, may change the gap and this spectrum.", "The onsets share the error of HSE06's gap. In our tests on three rock-salt chalcogenides of divalent europium, HSE06's gap was 1 to 1.5 eV narrower than the measured one, and we have no test on its other compounds.", "Coordinates of k are in the reciprocal axes of the conventional cell.", "The remaining notes are on the crystal's structure and ground state.", "r²SCAN can make the volume of a compound of divalent Eu 5% too small.", "r²SCAN puts europium's filled 4f states too high, so the real gap may be much wider than r²SCAN's.", "The ground state's two gaps alone don't show whether spin–orbit coupling has inverted the bands.", "With spin–orbit coupling a gap in r²SCAN+rVV10 is usually too narrow, unless the bands are inverted, so it needn't be nearer the real one than the gap without.", "r²SCAN+rVV10 can choose the wrong magnetic order, or give one to a crystal that really has none."], "caution": "Some of these results are doubtful; see the notes after them.", "values": {"refractive_index_at_long_wavelengths": 1.86, "electronic_permittivity": 3.48, "refractive_index_at_589_nm": 1.93, "refractive_index_at_589_nm_by_polarisation": {"along a": 1.98, "along b": 1.91, "along c": 1.91}, "birefringence_at_long_wavelengths": 0.042, "birefringence_at_589_nm": 0.069, "abbe_number": null, "onset_of_direct_absorption_at_1_per_μm_eV": 2.57, "onset_above_band_gap_eV": 0.11, "onset_of_direct_absorption_at_10_per_μm_eV": 3.29, "direct_absorption_at_589_nm_per_μm": 0, "efficiency_of_an_ideal_solar_cell_0.5_μm_thick_by_direct_absorption_percent": 10.0}, "structure": {"cell": {"a": 4.225, "b": 13.256, "c": 10.577}, "sites": [["Tl", "4c", 0, 0.2515, 0.25], ["Eu", "4a", 0, 0, 0], ["Cl", "4c", 0, 0.9262, 0.25], ["Cl", "8f", 0, 0.3608, 0.5516]], "relaxed_in": "r²SCAN+rVV10", "starting_structure": "a calculated one from the Open Quantum Materials Database"}, "ground_state": {"method": "r²SCAN+rVV10", "program": "dft", "energy_above_hull_meV_per_atom": 44, "magnetic_order": "ferromagnetic", "kind_of_order_is_decided_in_this_method": false}, "notes_on_the_results": {"notes": ["Spin–orbit coupling takes much of r²SCAN+rVV10's gap, so this spectrum, which lacks it, may be far from the real one.", "Every transition is moved up by 1.98 eV, which makes the least direct gap 2.46 eV, as in HSE06. That is also its band gap.", "The transition across r²SCAN+rVV10's least direct gap, at the zone-boundary point k = (0, 1, 0), is weak: its Kane energy 2|p|²/m is 0.07 eV, as a mean over polarisations (0.21 along a, 0.01 along b and 0.00 along c). That is summed over the 4 transitions within about 0.03 eV of the lowest. No transition at that point up to 3.0 eV higher has a mean Kane energy of 1 eV.", "Some polarisation reaches 1 per μm at 2.49 eV, and at 3.01 eV all of them do, a spread of 0.52 eV. By axis, it is first reached at 2.49 eV along a, 2.65 eV along b and 3.01 eV along c.", "Up to 9 eV, the mean ε₂, smoothed by 0.1 eV, has peaks of 1.1 at 3.4 eV and 7.3 at 8.4 eV.", "The mean index rises by 0.0903 from 656 to 486 nm, for an Abbe number of 10.3, which doesn't count, since the crystal absorbs at or near those wavelengths.", "Sunlight (AM1.5G) offers 6.7 mA/cm² above the band gap of 2.46 eV, of which a film 500 nm thick on a mirror, with no reflection at its front, absorbs 5.1. With only the radiative loss of a perfect absorber with that gap, a film's efficiency would be 10.0%. That is as uncertain as the absorption near the edge.", "The shift exceeds the gap that it corrects, so the strength of the absorption near the edge is uncertain. Where that absorption is strong, the index is uncertain too, even at long wavelengths. In a magnet one shift for all transitions is crude, and those within an ion's own shell, which colour many such crystals, are missing. With Tl, spin–orbit coupling could lower the edge by anything from almost nothing to about 1.2 eV, and no value from this spectrum is corrected for that. If p, d or f levels of Tl form a band edge, spin–orbit coupling mixes them, which can brighten a weak or forbidden transition, though not one that parity forbids, and can shrink the spread between polarisations. r²SCAN+rVV10 misplaces the f levels of Eu, so the transitions from or to them are unreliable.", "The remaining notes are on the crystal's structure and ground state.", "The magnetic order is undecided, since the lowest states are too close to rank with confidence.", "The gap depends on the order: in r²SCAN+rVV10 and on the same k-points, another state, with opposed spins and no net moment, has a gap that is 0.09 eV wider."]}, "run_times": {"this_property": ["HSE06 single point with band energies (10 atoms, 24 k-points, bands at 3 k-points, spin-polarised): 46 s on 16 vCPUs (Intel Xeon).", "r²SCAN+rVV10 single point with independent-particle optics (10 atoms, 160 k-points, 40-point k-mesh for the optics, 135 bands, k·p interpolation between the k-points, spin-polarised): 1.9 min on 16 vCPUs (AMD EPYC).", "r²SCAN+rVV10 single point with independent-particle optics (10 atoms, 160 k-points, 1 k-point for the optics, 38 empty bands, spin-polarised): 74 s on 16 vCPUs (Intel Xeon).", "Together these used 63 vCPU-minutes."]}}